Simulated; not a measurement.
{"formula": "AgZnGaS3", "space_group": "Cm", "property": "electric field gradients and quadrupole couplings", "method": {"name": "r²SCAN", "program": "dft", "known_error": "In our tests on 74 crystals, 83 quadrupole couplings of various elements lay typically 10% from the measured ones, and within 25% four times in five, though small ones can be far off."}, "notes": ["The gradients are for atoms at rest. Vzz is the tensor's principal value of largest size. A coupling is the size of eQVzz/h, for the isotope's tabulated quadrupole moment Q (Stone, IAEA, INDC(NDS)-0833, 2021). A site's number counts its element's sites in the structure's order.", "The remaining notes are on the crystal's structure and ground state.", "r²SCAN puts Cu's and Ag's filled d levels too high, so such a compound's gap is typically 0.6 to 1.1 eV too narrow, and can close."], "caution": "Some of these results are doubtful; see the notes after them.", "values": {"sites": {"Ag": {"Vzz_1e21_V_per_m2": -3.28, "asymmetry": 0.12}, "Zn": {"Vzz_1e21_V_per_m2": 2.35, "asymmetry": 0.79, "isotope": "67Zn", "quadrupole_coupling_size_MHz": 6.93, "highest_NQR_line_MHz": 1.9}, "Ga": {"Vzz_1e21_V_per_m2": -4.78, "asymmetry": 0.25, "Vzz_axis": "at 18° to its shortest bond (to S)", "isotope": "69Ga", "quadrupole_coupling_size_MHz": 19.8, "highest_NQR_line_MHz": 9.99}, "S1": {"Vzz_1e21_V_per_m2": -7.3, "asymmetry": 0.76, "isotope": "33S", "quadrupole_coupling_size_MHz": 12.3, "highest_NQR_line_MHz": 6.69}, "S2": {"Vzz_1e21_V_per_m2": -8.58, "asymmetry": 1.0, "isotope": "33S", "quadrupole_coupling_size_MHz": 14.4, "highest_NQR_line_MHz": 8.31}, "S3": {"Vzz_1e21_V_per_m2": 5.88, "asymmetry": 0.61, "isotope": "33S", "quadrupole_coupling_size_MHz": 9.87, "highest_NQR_line_MHz": 5.23}}}, "structure": {"cell": {"a": 12.933, "b": 3.798, "c": 5.666, "beta": 115.86}, "sites": [["Ag", "2a", 0, 0, 0], ["Zn", "2a", 0.3326, 0, 0.3155], ["Ga", "2a", 0.6638, 0, 0.6643], ["S", "2a", 0.1777, 0, 0.4378], ["S", "2a", 0.4986, 0, 0.6981], ["S", "2a", 0.8182, 0, 0.0662]], "relaxed_in": "r²SCAN", "starting_structure": "a calculated one, made by putting other elements into a structure from the Materials Project or the Crystallography Open Database and relaxing it with the learned potential PET-OMat"}, "ground_state": {"method": "r²SCAN", "program": "dft", "energy_above_hull_meV_per_atom": 22, "magnetic_order": "none"}, "notes_on_the_results": {"notes": ["By Löwdin's projections, Ga's p orbital along the axis of Vzz holds 0.58 electrons, and the two across it 0.55 each on average. These counts move charge from anions to cations, so they compare only between sites with like neighbours, and to about 0.03 electron. In our tests an imbalance of under 0.2 electron followed the gradient poorly.", "Where the asymmetry is near 1, Vzz's sign and axis say little."]}, "run_times": {"this_property": ["r²SCAN single point with electric field gradients (6 atoms, 320 k-points): 17 s on 4 vCPUs (AMD EPYC).", "r²SCAN single point (6 atoms, 320 k-points): 19 s on 4 vCPUs (AMD EPYC).", "Together these used 2.4 vCPU-minutes."]}}